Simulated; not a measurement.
{"material": "CuSe₂ on Si(001)", "family": "metallic compounds on silicon and germanium", "design": {"semiconductor": "Si", "face": "(001)", "contact": "CuSe2"}, "name": "CuSe₂ on Si(001)", "semiconductor": "Si", "semiconductor_face": "(001)", "contact": "CuSe2", "contact_structure": "relaxed from COD 4105298", "contact_space_group": "Pnnm", "spin": "none, so any magnetic order is left out", "terminating_element": null, "segregated_element": null, "method": "Periodic cells of alternating semiconductor and contact, each with two interfaces and its own orientation of the contact, which takes the strain. The learned potential PET-MAD chose each cell's endings and arrangement. Our DFT code then relaxed all but the semiconductor's middle in r²SCAN (PAW, 480 eV). A barrier joins r²SCAN's Fermi level to the bulk's HSE06 band edges through the electrostatic potential in that middle, with spin–orbit coupling in the valence edge. It and the interface energy are means of the cell's two interfaces. The interface energy is against the bulk semiconductor and the strained contact, whose strain energy is the learned potential's, at the chemical potentials given, which are in the middle of any range that is left free, and against the pure element for any added atoms. That with no reservoir has each cell at the potentials that favour it least, of those that the two crystals allow. A relaxation has settled once its forces are under 0.12 eV/Å and the next step promises under 0.03 eV, or once they are under 0.35 eV/Å and two steps have gained under 0.03 eV.", "check_against_measurements": {"summary": "This method failed its comparison with measurements on such contacts. Against published barriers of 12 compound contacts on Si and Ge, half of them sputtered nitrides and most with one reading, it was 0.30 eV off (root mean square). The difference between two contacts was 0.36 eV off, which is worse than the 0.26 eV of predicting none, and had the right sign in only 7 of 18 pairs that differ by 0.2 eV or more. Three of the nitrides, including the worst miss, had an amorphous layer at the interface, which the calculation lacks, but it fails without them too. SiGe and interface energies are unchecked. So these values are this method's, and aren't known to be a real contact's.", "properties": {}}, "notes": ["every interface is clean and at 0 K; the search lets the outer 3 to 4 Å of each crystal mix, which for a reactive metal can take up most or all of the contact, as that may be only 11 Å thick", "the search is short and can miss the lowest arrangement, and the barriers have no image lowering or band bending", "the k-mesh is shifted to leave out the zone's centre, so states at a band's very edge aren't sampled; a negative barrier means that the Fermi level lies in the band, and its size is rough", "VASP supplied the band edges' small steps from the k-mesh to the true extrema, and the spin–orbit shift"], "caution": "Some of these results are doubtful; see the notes after them.", "electron_barrier_eV": 0.0, "hole_barrier_eV": 1.12, "hse06_band_gap_eV": 1.12, "interface_energy_J_per_m2": 0.01, "interface_energy_with_no_reservoir_J_per_m2": 0.08, "values_are": "means over the cells", "cells_without_a_result": 0, "barrier_standard_error_eV": 0.1, "barrier_standard_error_is": "from the 0.14 eV by which such a contact's cells usually scatter", "chemical_potentials_against_the_elements_eV": {"Si": 0.0, "Cu": -0.2, "Se": -0.1}, "cells": [{"contact_face": "(110)", "contact_strains_percent": [2.0, -3.5], "area_angstrom2": 59.2, "formula": "Cu13Se32Si72", "electron_barrier_eV": -0.02, "hole_barrier_eV": 1.14, "interface_energy_J_per_m2": 0.03, "k_mesh": [4, 4, 1], "largest_force_eV_per_angstrom": 0.075, "relaxation_settled": true, "thickest_mixed_layer_angstrom": 0.0, "contact_atoms": 45, "contact_atoms_over_3.6_angstrom_from_the_semiconductors": 37, "structure_from_the_learned_potential": {"lattice_angstrom": [[7.693, 0.0, 0.0], [0.0, 7.693, 0.0], [1.677, 3.805, 42.814]], "species": ["Cu", "Cu", "Cu", "Cu", "Se", "Se", "Se", "Se", "Cu", "Se", "Se", "Se", "Se", "Si", "Si", "Si", "Si", "Si", "Si", "Si", "Si", "Si", "Si", "Si", "Si", "Si", "Si", "Si", "Si", "Si", "Si", "Si", "Si", "Si", "Si", "Si", "Si", "Si", "Si", "Si", "Si", "Si", "Si", "Si", "Si", "Si", "Si", "Si", "Si", "Si", "Si", "Si", "Si", "Si", "Si", "Si", "Si", "Si", "Si", "Si", "Si", "Si", "Si", "Si", "Si", "Si", "Si", "Si", "Si", "Si", "Si", "Si", "Si", "Si", "Si", "Si", "Si", "Si", "Si", "Si", "Si", "Si", "Si", "Si", "Si", "Se", "Se", "Se", "Se", "Cu", "Se", "Se", "Se", "Cu", "Se", "Cu", "Cu", "Se", "Se", "Se", "Se", "Se", "Se", "Se", "Se", "Cu", "Cu", "Cu", "Cu", "Se", "Se", "Se", "Se", "Se", "Se", "Se", "Se"], "cartesian_positions_angstrom": [[3.817, 4.73, -17.648], [7.742, 4.783, -17.705], [5.804, 0.968, -17.586], [1.932, 0.943, -17.562], [3.874, 0.518, -16.062], [7.707, 0.556, -16.086], [7.666, 5.926, -15.666], [3.906, 5.894, -15.619], [1.924, 5.762, -14.32], [5.773, 3.853, -12.961], [1.925, 3.77, -12.954], [5.776, 7.709, -12.911], [1.925, 0.079, -12.896], [7.66, 3.858, -11.562], [3.886, 3.858, -11.563], [7.663, 7.704, -11.522], [3.885, 7.704, -11.526], [3.848, 5.771, -10.21], [0.005, 5.771, -10.208], [3.848, 1.942, -10.205], [0.004, 1.942, -10.203], [1.926, 5.768, -8.848], [5.772, 5.768, -8.849], [5.772, 1.934, -8.846], [1.926, 1.934, -8.842], [5.772, 7.695, -7.488], [1.925, 7.696, -7.487], [5.771, 3.851, -7.479], [1.925, 3.852, -7.477], [3.848, 3.848, -6.119], [3.848, 0.0, -6.125], [0.001, 3.848, -6.119], [0.002, 0.0, -6.125], [3.846, 5.77, -4.76], [3.846, 1.923, -4.76], [0.0, 5.77, -4.76], [0.0, 1.923, -4.76], [5.77, 1.923, -3.4], [5.77, 5.77, -3.4], [1.923, 1.923, -3.4], [1.923, 5.77, -3.4], [5.77, 3.846, -2.04], [5.77, 7.693, -2.04], [1.923, 3.846, -2.04], [1.923, 7.693, -2.04], [0.0, 0.0, -0.68], [0.0, 3.846, -0.68], [3.846, 0.0, -0.68], [3.846, 3.846, -0.68], [0.0, 1.923, 0.68], [0.0, 5.77, 0.68], [3.846, 1.923, 0.68], [3.846, 5.77, 0.68], [1.923, 5.77, 2.04], [1.923, 1.923, 2.04], [5.77, 5.77, 2.04], [5.77, 1.923, 2.04], [1.923, 7.693, 3.4], [1.923, 3.846, 3.4], [5.77, 7.693, 3.4], [5.77, 3.846, 3.4], [3.846, 3.846, 4.76], [3.846, 0.0, 4.76], [0.0, 3.846, 4.76], [0.0, 0.0, 4.76], [3.846, 5.77, 6.122], [3.849, 1.921, 6.122], [7.688, 5.77, 6.121], [7.69, 1.921, 6.122], [1.92, 5.768, 7.477], [1.923, 1.914, 7.477], [5.768, 5.764, 7.485], [5.77, 1.917, 7.487], [1.921, 3.84, 8.828], [5.768, 7.685, 8.851], [5.766, 3.84, 8.849], [1.922, 7.687, 8.848], [0.008, 3.839, 10.193], [3.832, 3.842, 10.194], [7.691, 7.685, 10.208], [3.845, 7.686, 10.21], [3.786, 1.92, 11.529], [0.058, 5.757, 11.532], [0.04, 1.919, 11.533], [3.797, 5.758, 11.537], [5.752, 2.029, 12.89], [5.782, 5.631, 12.899], [1.913, 1.895, 12.944], [1.927, 5.751, 12.95], [5.651, 7.664, 14.031], [4.15, 7.584, 15.933], [6.728, 4.378, 16.057], [6.456, 0.478, 16.302], [7.11, 6.24, 17.591], [2.362, 2.21, 17.429], [6.083, 2.504, 17.621], [3.642, 6.276, 17.84], [3.991, 3.89, 18.162], [7.843, 4.017, 18.226], [1.548, 6.702, 18.908], [5.487, 6.724, 19.338], [1.765, 1.293, 19.556], [5.683, 1.347, 19.776], [3.547, 4.009, 20.536], [7.433, 4.129, 20.848], [3.683, 1.718, 21.427], [7.366, 1.811, 21.631], [1.668, 5.626, 21.376], [5.552, 5.588, 21.5], [3.621, 7.048, 22.223], [7.489, 7.165, 22.32], [1.707, 2.146, 23.045], [5.455, 2.187, 23.202], [1.733, 4.41, 23.592], [5.519, 4.456, 23.681], [3.593, 7.179, 24.672], [7.474, 7.223, 24.735]]}, "structure_relaxed_in_r2scan": {"lattice_angstrom": [[7.693, 0.0, 0.0], [0.0, 7.693, 0.0], [1.726, 3.871, 42.688]], "species": ["Cu", "Cu", "Cu", "Cu", "Se", "Se", "Se", "Se", "Cu", "Se", "Se", "Se", "Se", "Si", "Si", "Si", "Si", "Si", "Si", "Si", "Si", "Si", "Si", "Si", "Si", "Si", "Si", "Si", "Si", "Si", "Si", "Si", "Si", "Si", "Si", "Si", "Si", "Si", "Si", "Si", "Si", "Si", "Si", "Si", "Si", "Si", "Si", "Si", "Si", "Si", "Si", "Si", "Si", "Si", "Si", "Si", "Si", "Si", "Si", "Si", "Si", "Si", "Si", "Si", "Si", "Si", "Si", "Si", "Si", "Si", "Si", "Si", "Si", "Si", "Si", "Si", "Si", "Si", "Si", "Si", "Si", "Si", "Si", "Si", "Si", "Se", "Se", "Se", "Se", "Cu", "Se", "Se", "Se", "Cu", "Se", "Cu", "Cu", "Se", "Se", "Se", "Se", "Se", "Se", "Se", "Se", "Cu", "Cu", "Cu", "Cu", "Se", "Se", "Se", "Se", "Se", "Se", "Se", "Se"], "cartesian_positions_angstrom": [[3.874, 4.704, -17.659], [7.745, 4.759, -17.781], [5.827, 0.919, -17.614], [1.953, 0.891, -17.644], [3.866, 0.48, -16.111], [7.74, 0.56, -16.126], [7.663, 5.917, -15.752], [3.903, 5.864, -15.643], [1.896, 5.736, -14.388], [5.77, 3.864, -12.997], [1.918, 3.767, -13.008], [5.772, 7.711, -12.97], [1.92, 0.08, -12.968], [7.658, 3.842, -11.579], [3.879, 3.843, -11.582], [7.662, 7.694, -11.558], [3.878, 7.692, -11.563], [3.841, 5.764, -10.233], [0.004, 5.764, -10.232], [3.844, 1.924, -10.228], [-0.0, 1.925, -10.223], [1.923, 5.764, -8.862], [5.769, 5.762, -8.869], [5.767, 1.927, -8.86], [1.923, 1.93, -8.861], [5.768, 7.69, -7.5], [1.923, 7.693, -7.499], [5.768, 3.847, -7.49], [1.923, 3.847, -7.488], [3.846, 3.847, -6.124], [3.846, -0.001, -6.13], [-0.001, 3.847, -6.125], [-0.001, -0.001, -6.13], [3.846, 5.77, -4.76], [3.846, 1.923, -4.76], [0.0, 5.77, -4.76], [0.0, 1.923, -4.76], [5.77, 1.923, -3.4], [5.77, 5.77, -3.4], [1.923, 1.923, -3.4], [1.923, 5.77, -3.4], [5.77, 3.846, -2.04], [5.77, 7.693, -2.04], [1.923, 3.846, -2.04], [1.923, 7.693, -2.04], [0.0, 0.0, -0.68], [0.0, 3.846, -0.68], [3.846, 0.0, -0.68], [3.846, 3.846, -0.68], [0.0, 1.923, 0.68], [0.0, 5.77, 0.68], [3.846, 1.923, 0.68], [3.846, 5.77, 0.68], [1.923, 5.77, 2.04], [1.923, 1.923, 2.04], [5.77, 5.77, 2.04], [5.77, 1.923, 2.04], [1.923, 7.693, 3.4], [1.923, 3.846, 3.4], [5.77, 7.693, 3.4], [5.77, 3.846, 3.4], [3.846, 3.846, 4.76], [3.846, 0.0, 4.76], [0.0, 3.846, 4.76], [0.0, 0.0, 4.76], [3.823, 5.773, 6.133], [3.823, 1.926, 6.133], [7.671, 5.773, 6.13], [7.671, 1.928, 6.133], [1.894, 5.789, 7.505], [1.895, 1.946, 7.507], [5.744, 5.784, 7.501], [5.742, 1.938, 7.504], [1.876, 3.873, 8.883], [5.726, 7.709, 8.874], [5.724, 3.865, 8.876], [1.88, 7.716, 8.877], [-0.058, 3.872, 10.253], [3.8, 3.889, 10.247], [7.642, 7.714, 10.246], [3.801, 7.721, 10.242], [3.76, 1.959, 11.575], [-0.028, 5.799, 11.599], [-0.034, 1.945, 11.594], [3.752, 5.814, 11.603], [5.692, 2.037, 13.014], [5.71, 5.79, 13.037], [1.87, 1.959, 12.997], [1.854, 5.804, 13.019], [5.618, 7.787, 14.526], [3.622, 7.204, 15.723], [6.66, 4.378, 16.038], [7.021, 0.544, 16.3], [7.372, 6.192, 17.506], [2.504, 1.444, 16.403], [6.109, 2.468, 17.54], [3.725, 6.094, 17.776], [4.042, 3.822, 18.198], [8.087, 3.878, 18.05], [1.669, 6.704, 18.904], [5.594, 6.705, 19.159], [2.297, 1.28, 18.811], [5.82, 1.312, 19.709], [3.844, 4.03, 20.544], [7.752, 4.001, 20.462], [3.939, 1.741, 21.394], [7.537, 1.754, 21.435], [1.806, 5.61, 21.267], [5.658, 5.607, 21.321], [3.674, 7.113, 22.086], [7.562, 7.081, 22.121], [1.861, 2.118, 22.79], [5.717, 2.232, 23.084], [1.801, 4.369, 23.426], [5.637, 4.515, 23.514], [3.668, 7.225, 24.521], [7.56, 7.227, 24.544]]}}, {"contact_face": "(100)", "contact_strains_percent": [2.0, -6.8], "area_angstrom2": 88.8, "formula": "Cu21Se49Si108", "electron_barrier_eV": 0.03, "hole_barrier_eV": 1.09, "interface_energy_J_per_m2": -0.01, "rough_electron_barriers_at_the_semiconductors_upper_and_lower_faces_from_the_field_in_its_middle_eV": [-0.16, 0.21], "k_mesh": [4, 2, 1], "largest_force_eV_per_angstrom": 0.079, "relaxation_settled": true, "thickest_mixed_layer_angstrom": 0.0, "contact_atoms": 70, "contact_atoms_over_3.6_angstrom_from_the_semiconductors": 58, "structure_from_the_learned_potential": {"lattice_angstrom": [[7.693, 0.0, 0.0], [0.0, 11.539, 0.0], [-2.087, 3.681, 43.542]], "species": ["Cu", "Cu", "Se", "Se", "Cu", "Cu", "Se", "Se", "Se", "Se", "Se", "Se", "Cu", "Se", "Se", "Se", "Se", "Se", "Se", "Se", "Se", "Si", "Si", "Si", "Si", "Si", "Si", "Si", "Si", "Si", "Si", "Si", "Si", "Si", "Si", "Si", "Si", "Si", "Si", "Si", "Si", "Si", "Si", "Si", "Si", "Si", "Si", "Si", "Si", "Si", "Si", "Si", "Si", "Si", "Si", "Si", "Si", "Si", "Si", "Si", "Si", "Si", "Si", "Si", "Si", "Si", "Si", "Si", "Si", "Si", "Si", "Si", "Si", "Si", "Si", "Si", "Si", "Si", "Si", "Si", "Si", "Si", "Si", "Si", "Si", "Si", "Si", "Si", "Si", "Si", "Si", "Si", "Si", "Si", "Si", "Si", "Si", "Si", "Si", "Si", "Si", "Si", "Si", "Si", "Si", "Si", "Si", "Si", "Si", "Si", "Si", "Si", "Si", "Si", "Si", "Si", "Si", "Si", "Si", "Si", "Si", "Si", "Si", "Si", "Si", "Si", "Si", "Si", "Si", "Se", "Se", "Se", "Se", "Se", "Se", "Cu", "Cu", "Se", "Se", "Se", "Se", "Se", "Se", "Se", "Cu", "Cu", "Se", "Se", "Se", "Se", "Cu", "Cu", "Cu", "Cu", "Se", "Se", "Se", "Se", "Se", "Se", "Se", "Se", "Cu", "Cu", "Cu", "Cu", "Se", "Se", "Se", "Se", "Se", "Se", "Se", "Se", "Cu", "Cu", "Cu", "Cu"], "cartesian_positions_angstrom": [[4.142, 2.547, -18.501], [0.294, 2.574, -18.524], [2.482, 8.596, -18.376], [6.343, 8.62, -18.324], [4.292, 7.599, -17.027], [0.418, 7.538, -16.991], [6.048, 3.547, -17.366], [2.196, 3.558, -17.376], [6.117, 6.0, -16.629], [2.295, 6.011, -16.682], [3.803, -0.086, -17.088], [7.497, -0.174, -16.807], [1.907, 10.512, -16.164], [3.995, 9.582, -15.552], [7.721, 9.409, -15.408], [5.778, 3.847, -12.941], [1.932, 3.854, -12.944], [5.784, 11.54, -12.93], [1.936, 0.027, -12.922], [5.764, 7.661, -12.929], [1.924, 7.678, -12.933], [3.853, 3.857, -11.571], [7.702, 3.858, -11.572], [7.699, 11.558, -11.554], [3.865, 11.556, -11.556], [7.693, 7.699, -11.559], [3.846, 7.699, -11.553], [3.851, 1.939, -10.21], [0.007, 1.942, -10.209], [3.851, 9.63, -10.212], [0.005, 9.629, -10.214], [3.846, 5.773, -10.21], [7.693, 5.775, -10.212], [5.774, 1.933, -8.85], [1.928, 1.929, -8.848], [5.774, 9.618, -8.851], [5.771, 5.773, -8.851], [1.927, 9.618, -8.851], [1.924, 5.77, -8.85], [5.771, 7.694, -7.485], [5.77, 11.544, -7.489], [1.925, 7.695, -7.485], [5.773, 3.854, -7.483], [1.924, 11.543, -7.487], [1.925, 3.848, -7.482], [3.847, 0.0, -6.124], [3.849, 3.847, -6.122], [3.847, 7.693, -6.122], [-0.001, 0.001, -6.125], [0.002, 3.847, -6.121], [0.001, 7.693, -6.122], [3.846, 1.923, -4.76], [3.846, 5.77, -4.76], [3.846, 9.616, -4.76], [0.0, 1.923, -4.76], [0.0, 5.77, -4.76], [0.0, 9.616, -4.76], [5.77, 9.616, -3.4], [5.77, 1.923, -3.4], [5.77, 5.77, -3.4], [1.923, 9.616, -3.4], [1.923, 1.923, -3.4], [1.923, 5.77, -3.4], [5.77, 11.539, -2.04], [5.77, 3.846, -2.04], [5.77, 7.693, -2.04], [1.923, 11.539, -2.04], [1.923, 3.846, -2.04], [1.923, 7.693, -2.04], [0.0, 7.693, -0.68], [0.0, 0.0, -0.68], [0.0, 3.846, -0.68], [3.846, 7.693, -0.68], [3.846, 0.0, -0.68], [3.846, 3.846, -0.68], [0.0, 9.616, 0.68], [0.0, 1.923, 0.68], [0.0, 5.77, 0.68], [3.846, 9.616, 0.68], [3.846, 1.923, 0.68], [3.846, 5.77, 0.68], [1.923, 5.77, 2.04], [1.923, 9.616, 2.04], [1.923, 1.923, 2.04], [5.77, 5.77, 2.04], [5.77, 9.616, 2.04], [5.77, 1.923, 2.04], [1.923, 7.693, 3.4], [1.923, 11.539, 3.4], [1.923, 3.846, 3.4], [5.77, 7.693, 3.4], [5.77, 11.539, 3.4], [5.77, 3.846, 3.4], [3.846, 3.846, 4.76], [3.846, 7.693, 4.76], [3.846, 0.0, 4.76], [0.0, 3.846, 4.76], [0.0, 7.693, 4.76], [0.0, 0.0, 4.76], [3.845, 5.765, 6.124], [3.844, 9.618, 6.117], [3.844, 1.923, 6.123], [7.691, 5.766, 6.123], [7.692, 9.616, 6.118], [7.691, 1.923, 6.123], [5.767, 9.613, 7.469], [1.922, 9.618, 7.477], [1.921, 5.763, 7.485], [5.768, 5.761, 7.484], [1.92, 1.914, 7.484], [5.768, 1.914, 7.482], [5.768, 7.692, 8.831], [1.922, 7.693, 8.833], [5.766, 11.529, 8.84], [1.915, 11.536, 8.852], [1.919, 3.835, 8.851], [5.767, 3.834, 8.852], [3.846, 7.71, 10.185], [3.846, 11.512, 10.199], [7.69, 7.712, 10.184], [3.842, 3.825, 10.212], [7.679, 11.523, 10.21], [7.69, 3.828, 10.216], [3.849, 5.778, 11.493], [7.687, 5.782, 11.493], [3.846, 1.892, 11.533], [7.672, 1.902, 11.551], [3.842, 9.606, 11.561], [7.684, 9.61, 11.561], [5.77, 5.871, 12.897], [1.924, 5.874, 12.886], [1.922, 1.78, 12.93], [1.917, 9.589, 12.928], [5.764, 9.609, 12.934], [5.748, 1.848, 12.967], [1.892, 3.82, 14.134], [5.723, 3.879, 14.284], [0.029, 4.022, 15.547], [3.733, 4.127, 15.584], [5.981, 7.165, 16.474], [0.101, 8.49, 16.913], [3.852, 8.103, 17.001], [4.183, 2.236, 17.012], [0.2, 2.211, 17.079], [3.137, 5.831, 17.24], [2.292, 0.956, 17.55], [4.289, 11.026, 18.324], [1.061, 5.286, 18.257], [5.095, 5.135, 18.477], [8.233, 11.044, 18.379], [4.37, 8.81, 19.338], [4.528, 3.028, 19.405], [0.613, 8.837, 19.359], [0.844, 3.126, 19.284], [4.912, 6.603, 20.257], [4.552, 0.82, 20.227], [1.056, 6.628, 20.178], [0.752, 0.919, 20.253], [6.504, 3.718, 20.882], [6.367, 9.445, 20.79], [2.65, 3.753, 20.862], [2.533, 9.442, 20.861], [6.924, 5.937, 21.711], [6.422, 11.677, 21.751], [3.029, 5.957, 21.71], [2.583, 11.695, 21.777], [6.355, 8.025, 22.754], [6.395, 2.348, 22.814], [2.481, 8.019, 22.808], [2.586, 2.371, 22.797], [4.023, 5.203, 23.931], [4.323, 10.899, 23.363], [0.162, 5.204, 23.916], [0.483, 10.894, 23.298], [3.804, 8.957, 24.596], [4.508, 2.945, 24.4], [0.035, 8.931, 24.529], [0.614, 2.92, 24.291]]}, "structure_relaxed_in_r2scan": {"lattice_angstrom": [[7.693, 0.0, 0.0], [0.0, 11.539, 0.0], [-2.102, 3.693, 43.548]], "species": ["Cu", "Cu", "Se", "Se", "Cu", "Cu", "Se", "Se", "Se", "Se", "Se", "Se", "Cu", "Se", "Se", "Se", "Se", "Se", "Se", "Se", "Se", "Si", "Si", "Si", "Si", "Si", "Si", "Si", "Si", "Si", "Si", "Si", "Si", "Si", "Si", "Si", "Si", "Si", "Si", "Si", "Si", "Si", "Si", "Si", "Si", "Si", "Si", "Si", "Si", "Si", "Si", "Si", "Si", "Si", "Si", "Si", "Si", "Si", "Si", "Si", "Si", "Si", "Si", "Si", "Si", "Si", "Si", "Si", "Si", "Si", "Si", "Si", "Si", "Si", "Si", "Si", "Si", "Si", "Si", "Si", "Si", "Si", "Si", "Si", "Si", "Si", "Si", "Si", "Si", "Si", "Si", "Si", "Si", "Si", "Si", "Si", "Si", "Si", "Si", "Si", "Si", "Si", "Si", "Si", "Si", "Si", "Si", "Si", "Si", "Si", "Si", "Si", "Si", "Si", "Si", "Si", "Si", "Si", "Si", "Si", "Si", "Si", "Si", "Si", "Si", "Si", "Si", "Si", "Si", "Se", "Se", "Se", "Se", "Se", "Se", "Cu", "Cu", "Se", "Se", "Se", "Se", "Se", "Se", "Se", "Cu", "Cu", "Se", "Se", "Se", "Se", "Cu", "Cu", "Cu", "Cu", "Se", "Se", "Se", "Se", "Se", "Se", "Se", "Se", "Cu", "Cu", "Cu", "Cu", "Se", "Se", "Se", "Se", "Se", "Se", "Se", "Se", "Cu", "Cu", "Cu", "Cu"], "cartesian_positions_angstrom": [[4.119, 2.524, -18.488], [0.274, 2.557, -18.503], [2.477, 8.607, -18.38], [6.313, 8.612, -18.328], [4.275, 7.615, -17.033], [0.367, 7.512, -16.975], [6.02, 3.544, -17.339], [2.168, 3.571, -17.375], [6.083, 5.973, -16.64], [2.27, 6.01, -16.734], [3.86, -0.061, -17.104], [7.528, -0.167, -16.839], [1.949, 10.547, -16.166], [4.029, 9.592, -15.57], [7.756, 9.415, -15.438], [5.771, 3.839, -12.963], [1.924, 3.853, -12.965], [5.782, 11.528, -12.953], [1.936, 0.019, -12.94], [5.761, 7.656, -12.941], [1.923, 7.675, -12.948], [3.847, 3.85, -11.566], [7.695, 3.851, -11.567], [7.695, 11.554, -11.553], [3.865, 11.552, -11.553], [7.692, 7.697, -11.55], [3.843, 7.694, -11.544], [3.852, 1.934, -10.214], [0.005, 1.935, -10.213], [3.849, 9.626, -10.216], [0.004, 9.627, -10.218], [3.845, 5.768, -10.213], [7.693, 5.77, -10.216], [5.774, 1.93, -8.851], [1.928, 1.928, -8.851], [5.773, 9.62, -8.854], [5.77, 5.771, -8.851], [1.926, 9.617, -8.853], [1.922, 5.768, -8.85], [5.771, 7.696, -7.49], [5.772, 11.543, -7.488], [1.925, 7.693, -7.488], [5.772, 3.849, -7.484], [1.925, 11.541, -7.489], [1.924, 3.848, -7.484], [3.848, 0.0, -6.124], [3.848, 3.847, -6.122], [3.848, 7.693, -6.124], [0.002, 0.001, -6.124], [0.001, 3.847, -6.121], [0.001, 7.693, -6.124], [3.846, 1.923, -4.76], [3.846, 5.77, -4.76], [3.846, 9.616, -4.76], [0.0, 1.923, -4.76], [0.0, 5.77, -4.76], [0.0, 9.616, -4.76], [5.77, 9.616, -3.4], [5.77, 1.923, -3.4], [5.77, 5.77, -3.4], [1.923, 9.616, -3.4], [1.923, 1.923, -3.4], [1.923, 5.77, -3.4], [5.77, 11.539, -2.04], [5.77, 3.846, -2.04], [5.77, 7.693, -2.04], [1.923, 11.539, -2.04], [1.923, 3.846, -2.04], [1.923, 7.693, -2.04], [0.0, 7.693, -0.68], [0.0, 0.0, -0.68], [0.0, 3.846, -0.68], [3.846, 7.693, -0.68], [3.846, 0.0, -0.68], [3.846, 3.846, -0.68], [0.0, 9.616, 0.68], [0.0, 1.923, 0.68], [0.0, 5.77, 0.68], [3.846, 9.616, 0.68], [3.846, 1.923, 0.68], [3.846, 5.77, 0.68], [1.923, 5.77, 2.04], [1.923, 9.616, 2.04], [1.923, 1.923, 2.04], [5.77, 5.77, 2.04], [5.77, 9.616, 2.04], [5.77, 1.923, 2.04], [1.923, 7.693, 3.4], [1.923, 11.539, 3.4], [1.923, 3.846, 3.4], [5.77, 7.693, 3.4], [5.77, 11.539, 3.4], [5.77, 3.846, 3.4], [3.846, 3.846, 4.76], [3.846, 7.693, 4.76], [3.846, 0.0, 4.76], [0.0, 3.846, 4.76], [0.0, 7.693, 4.76], [0.0, 0.0, 4.76], [3.844, 5.767, 6.122], [3.843, 9.617, 6.116], [3.845, 1.923, 6.121], [7.69, 5.767, 6.121], [7.692, 9.617, 6.115], [7.69, 1.923, 6.12], [5.768, 9.614, 7.472], [1.92, 9.619, 7.478], [1.92, 5.766, 7.487], [5.767, 5.763, 7.488], [1.92, 1.918, 7.484], [5.767, 1.917, 7.486], [5.767, 7.695, 8.837], [1.92, 7.697, 8.838], [5.765, 11.529, 8.843], [1.915, 11.537, 8.851], [1.918, 3.838, 8.852], [5.765, 3.837, 8.858], [3.844, 7.71, 10.196], [3.844, 11.515, 10.205], [7.69, 7.713, 10.196], [3.838, 3.83, 10.22], [7.681, 11.521, 10.213], [7.69, 3.832, 10.222], [3.843, 5.779, 11.513], [7.689, 5.782, 11.513], [3.844, 1.894, 11.542], [7.67, 1.902, 11.554], [3.845, 9.61, 11.573], [7.685, 9.612, 11.576], [5.766, 5.874, 12.948], [1.919, 5.878, 12.953], [1.916, 1.788, 12.975], [1.919, 9.594, 12.973], [5.765, 9.615, 12.978], [5.745, 1.856, 13.007], [1.878, 3.826, 14.179], [5.72, 3.894, 14.32], [0.015, 4.0, 15.59], [3.731, 4.124, 15.608], [6.061, 7.243, 16.358], [0.193, 8.528, 16.904], [3.905, 8.11, 17.009], [4.189, 2.215, 17.027], [0.205, 2.137, 17.078], [3.098, 5.851, 17.27], [2.302, 0.924, 17.549], [4.279, 11.032, 18.348], [1.012, 5.245, 18.23], [5.025, 5.119, 18.502], [8.25, 11.021, 18.39], [4.402, 8.787, 19.347], [4.501, 3.047, 19.398], [0.67, 8.812, 19.355], [0.81, 3.112, 19.283], [4.884, 6.6, 20.29], [4.549, 0.847, 20.24], [1.064, 6.607, 20.164], [0.779, 0.928, 20.259], [6.482, 3.728, 20.904], [6.374, 9.449, 20.771], [2.612, 3.765, 20.89], [2.538, 9.434, 20.866], [6.928, 5.976, 21.701], [6.424, 11.691, 21.727], [3.036, 5.974, 21.758], [2.575, 11.698, 21.799], [6.314, 8.064, 22.762], [6.436, 2.355, 22.838], [2.417, 8.038, 22.835], [2.603, 2.385, 22.822], [3.989, 5.194, 23.978], [4.331, 10.896, 23.362], [0.118, 5.203, 23.959], [0.509, 10.915, 23.292], [3.862, 8.926, 24.57], [4.524, 2.934, 24.375], [0.112, 8.918, 24.482], [0.656, 2.932, 24.286]]}}], "notes_on_the_results": {"notes": ["at electron barriers under 0.11 eV the Fermi level is inside r²SCAN's own conduction band, whose electrons may hold the barrier up", "a negative interface energy may mean that the two crystals gain by reacting, or may come from where a free chemical potential was put in its range. The barrier is that of the arrangements found, and another search could give a different one", "the search could add or remove atoms at the chemical potentials given, as if from a reservoir, and the interface energy includes what that gained; had the two crystals been their only source, with pure elements left over, the same cells would give 0.08 J/m², or less if those elements reacted in turn"]}, "run_times": ["structure search with the learned potential PET-MAD, 3 runs (117 to 178 atoms): 423 to 921 s each on 16 vCPUs (AMD EPYC, Intel Xeon).", "r²SCAN relaxation in our DFT code, 2 runs (117 to 178 atoms): 318 to 319 s each on 16 vCPUs (AMD EPYC).", "r²SCAN single point in our DFT code (117 atoms): 423 s on 16 vCPUs (AMD EPYC).", "r²SCAN single point in our DFT code (178 atoms): 185 s on 16 vCPUs (AMD EPYC)."]}